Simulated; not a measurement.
{"formula": "Au6Ge2Bi", "space_group": "C2/m", "property": "plasma frequency and Fermi velocity", "method": {"name": "r²SCAN", "program": "The DFT code and BoltzTraP2 26.3.1", "known_error": "In our tests on 28 metals, its plasma frequencies missed the measured ones by 13% in the median and were mostly too high, most of all in the magnets Fe and FeSn, at 1.7 and 2.6 times the measured."}, "notes": ["BoltzTraP2 interpolated the bands from 6911 irreducible k-points. The sums over the Fermi surface are at 300 K, without spin–orbit coupling. The plasma frequency is Drude's, unscreened. All electrons are taken to have one mean free path λ, which isn't calculated. Correlations that make electrons heavier are left out."], "structure": {"cell": {"a": 10.864, "b": 3.956, "c": 8.733, "beta": 101.97}, "sites": [["Au", "4i", 0.024, 0, 0.6683], ["Au", "4i", 0.2861, 0, 0.904], ["Au", "4i", 0.2951, 0, 0.3289], ["Ge", "4i", 0.3675, 0, 0.6313], ["Bi", "2a", 0, 0, 0]], "relaxed_in": "r²SCAN", "starting_structure": "a calculated one from the Alexandria database"}, "values": {"plasma_frequency_eV": 6.15, "rms_fermi_velocity_1e5_m_per_s": 8.93, "resistivity_times_mean_free_path_1e-16_ohm_m2": 12.4, "lowest_plasma_frequency_eV": 5.7, "highest_plasma_frequency_eV": 6.48, "resistivity_times_mean_free_path_along_best_axis_1e-16_ohm_m2": 11.1, "resistivity_times_mean_free_path_along_worst_axis_1e-16_ohm_m2": 14.3}, "ground_state": {"method": "r²SCAN", "program": "dft", "energy_above_hull_meV_per_atom": 78, "magnetic_order": "none"}, "notes_on_the_results": {"notes": ["The plasma frequency is 6.48 eV along b, 6.24 at 12° from [10−1] and 5.70 along [101], with a root mean square of 6.15. On their own k-mesh, these sums have 0.37 states per eV and atom at the Fermi level.", "The resistivity times λ is 11.1 × 10⁻¹⁶ Ω m² along b, 12.3 at 4° from [10−1] and 14.3 at 9° from [101], with a harmonic mean of 12.4."]}, "run_times": {"this_property": ["r²SCAN single point with band energies, 17 runs (9 atoms, 240 k-points): from 12 s (bands at 132 k-points) to 43 s (bands at 320 k-points) on 16 vCPUs (AMD EPYC), summing to 7.7 min.", "BoltzTraP2, band interpolation and Boltzmann transport, 4 runs (9 atoms, 7 bands): from 17 s (132 irreducible k-points) to 49 s (2,684 irreducible k-points) on 4 vCPUs (AMD EPYC), summing to 1.8 min.", "BoltzTraP2, band interpolation and Boltzmann transport (9 atoms, 7 bands, 6,911 irreducible k-points): 3.4 min on 32 vCPUs (AMD EPYC).", "Together these used 4.0 vCPU-hours."]}}